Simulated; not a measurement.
{"formula": "BiSc2SbO8", "space_group": "Cmmm", "property": "elastic stiffness", "method": {"name": "r²SCAN, from the stresses under strains of about 1% with the atoms relaxed, at 0 K", "program": "dft", "known_error": "In our tests of r²SCAN on semiconductors and insulators without moments, the bulk modulus was typically 6% from the measured one (167 crystals), and the shear modulus 4%, mostly too high (57)."}, "notes": ["The constants are the independent ones, in Voigt's notation, with x along a and y in the plane of a and b.", "The first three moduli are a polycrystal's, as Hill's means of Reuss's and Voigt's bounds, and they give the sound speeds and the Debye temperature. The hydrostatic bulk modulus is a single crystal's, in the limit of zero pressure. The minimum conductivity is Cahill's estimate of what vibrations alone would carry in the same solid fully disordered, at high temperature, and isn't the crystal's.", "An elastically stable crystal can still have unstable vibrations.", "The values leave out spin–orbit coupling.", "The remaining notes are on the crystal's structure and ground state.", "The gap in r²SCAN is typically 20 to 30% too narrow, by our tests."], "structure": {"cell": {"a": 6.661, "b": 6.923, "c": 6.429}, "sites": [["Bi", "2a", 0, 0, 0], ["Sc", "4l", 0, 0.5, 0.2566], ["Sb", "2d", 0, 0, 0.5], ["O", "4g", 0.3066, 0, 0], ["O", "4h", 0.2947, 0, 0.5], ["O", "8n", 0, 0.191, 0.263]], "relaxed_in": "r²SCAN", "starting_structure": "a calculated one from the Alexandria database"}, "values": {"bulk_modulus_GPa": 179, "shear_modulus_GPa": 89.0, "young_modulus_GPa": 229, "poisson_ratio": 0.29, "elastically_stable": true, "elastic_constants_GPa": {"C11": 433, "C12": 11.5, "C13": 139, "C22": 314, "C23": 112, "C33": 379, "C44": 76.3, "C55": 111, "C66": 35.3}, "density_g_per_cm3": 6.15, "hydrostatic_bulk_modulus_GPa": 174, "bulk_modulus_bounds_GPa": [174, 183], "shear_modulus_bounds_GPa": [75.9, 102], "universal_anisotropy_index": 1.8, "bulk_over_shear_modulus": 2.01, "young_moduli_along_x_y_z_GPa": [379, 278, 298], "linear_compressibilities_along_x_y_z_per_TPa": [1.87, 2.71, 1.15], "longitudinal_sound_speed_km_per_s": 6.96, "transverse_sound_speed_km_per_s": 3.81, "mean_sound_speed_km_per_s": 4.24, "debye_temperature_K": 546, "minimum_lattice_thermal_conductivity_W_per_m_K": 1.5}, "ground_state": {"method": "r²SCAN", "program": "dft", "energy_above_hull_meV_per_atom": 21, "magnetic_order": "none"}, "run_times": {"this_property": ["r²SCAN relaxation in a fixed cell for the elastic constants, 7 runs (12 atoms, 144 k-points): from 8 s (2 steps) to 15 s (5 steps) on 16 vCPUs (AMD EPYC), summing to 82 s."]}}